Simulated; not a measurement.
{"formula": "LaY3O6", "space_group": "C2", "property": "electric field gradients and quadrupole couplings", "method": {"name": "r²SCAN", "program": "dft", "known_error": "In our tests on 74 crystals, 83 quadrupole couplings of various elements lay typically 10% from the measured ones, and within 25% four times in five, though small ones can be far off."}, "notes": ["The gradients are for atoms at rest. Vzz is the tensor's principal value of largest size. A coupling is the size of eQVzz/h, for the isotope's tabulated quadrupole moment Q (Stone, IAEA, INDC(NDS)-0833, 2021). A site's number counts its element's sites in the structure's order.", "The remaining notes are on the crystal's structure and ground state.", "The gap in r²SCAN is typically 20 to 30% too narrow, by our tests."], "caution": "Some of these results are doubtful; see the notes after them.", "structure": {"cell": {"a": 15.293, "b": 10.789, "c": 10.785, "beta": 134.85}, "sites": [["La", "2a", 0, 0, 0], ["La", "2a", 0, 0.4939, 0], ["La", "4c", 0.03, 0.7764, 0.2831], ["Y", "2b", 0, 0.0609, 0.5], ["Y", "2b", 0, 0.5543, 0.5], ["Y", "4c", 0.0344, 0.2758, 0.7812], ["Y", "4c", 0.2415, 0.2789, 0.7386], ["Y", "4c", 0.2485, 0.5261, 0.9667], ["Y", "4c", 0.2487, 0.0262, 0.5339], ["Y", "4c", 0.2497, 0.2742, 0.249], ["O", "4c", 0.1056, 0.4049, 0.7045], ["O", "4c", 0.114, 0.1517, 0.0087], ["O", "4c", 0.1152, 0.1755, 0.4747], ["O", "4c", 0.1156, 0.9096, 0.5266], ["O", "4c", 0.1232, 0.3699, 0.2684], ["O", "4c", 0.1227, 0.6482, 0.2189], ["O", "4c", 0.123, 0.6698, 0.7568], ["O", "4c", 0.1317, 0.8761, 0.993], ["O", "4c", 0.1519, 0.1361, 0.7811], ["O", "4c", 0.1534, 0.6302, 0.5256], ["O", "4c", 0.1565, 0.4112, 0.0219], ["O", "4c", 0.1591, 0.9171, 0.2917]], "relaxed_in": "r²SCAN", "starting_structure": "a guess, made by putting other elements into another crystal's structure, and relaxing or resizing it with learned potentials"}, "values": {"sites": {"La1": {"Vzz_1e21_V_per_m2": -17.6, "asymmetry": 0.45, "Vzz_axis": "at 45° to its shortest bond (to O)", "isotope": "139La", "quadrupole_coupling_size_MHz": 87.7, "highest_NQR_line_MHz": 18.4}, "La2": {"Vzz_1e21_V_per_m2": -16.5, "asymmetry": 0.46, "Vzz_axis": "at 45° to its shortest bond (to O)", "isotope": "139La", "quadrupole_coupling_size_MHz": 82.4, "highest_NQR_line_MHz": 17.3}, "La3": {"Vzz_1e21_V_per_m2": 14.1, "asymmetry": 0.95, "Vzz_axis": "at 84° to its shortest bond (to O)", "isotope": "139La", "quadrupole_coupling_size_MHz": 70.3, "highest_NQR_line_MHz": 13.6}, "Y1": {"Vzz_1e21_V_per_m2": -8.22, "asymmetry": 0.46}, "Y2": {"Vzz_1e21_V_per_m2": -8.42, "asymmetry": 0.6}, "Y3": {"Vzz_1e21_V_per_m2": -4.82, "asymmetry": 0.38}, "Y4": {"Vzz_1e21_V_per_m2": 12.0, "asymmetry": 0.26}, "Y5": {"Vzz_1e21_V_per_m2": -6.66, "asymmetry": 0.32}, "Y6": {"Vzz_1e21_V_per_m2": -6.51, "asymmetry": 0.89}, "Y7": {"Vzz_1e21_V_per_m2": 11.9, "asymmetry": 0.28}, "O1": {"Vzz_1e21_V_per_m2": 1.15, "asymmetry": 0.88, "isotope": "17O", "quadrupole_coupling_size_MHz": 0.711, "highest_NQR_line_MHz": 0.192}, "O2": {"Vzz_1e21_V_per_m2": -1.7, "asymmetry": 0.49, "isotope": "17O", "quadrupole_coupling_size_MHz": 1.05, "highest_NQR_line_MHz": 0.303}, "O3": {"Vzz_1e21_V_per_m2": 1.89, "asymmetry": 0.27, "isotope": "17O", "quadrupole_coupling_size_MHz": 1.17, "highest_NQR_line_MHz": 0.345}, "O4": {"Vzz_1e21_V_per_m2": 1.16, "asymmetry": 0.49, "isotope": "17O", "quadrupole_coupling_size_MHz": 0.715, "highest_NQR_line_MHz": 0.206}, "O5": {"Vzz_1e21_V_per_m2": 1.9, "asymmetry": 0.72, "isotope": "17O", "quadrupole_coupling_size_MHz": 1.18, "highest_NQR_line_MHz": 0.326}, "O6": {"Vzz_1e21_V_per_m2": -1.37, "asymmetry": 0.93, "isotope": "17O", "quadrupole_coupling_size_MHz": 0.846, "highest_NQR_line_MHz": 0.226}, "O7": {"Vzz_1e21_V_per_m2": 1.78, "asymmetry": 0.63, "isotope": "17O", "quadrupole_coupling_size_MHz": 1.1, "highest_NQR_line_MHz": 0.311}, "O8": {"Vzz_1e21_V_per_m2": 1.87, "asymmetry": 0.12, "isotope": "17O", "quadrupole_coupling_size_MHz": 1.16, "highest_NQR_line_MHz": 0.346}, "O9": {"Vzz_1e21_V_per_m2": 1.48, "asymmetry": 0.91, "isotope": "17O", "quadrupole_coupling_size_MHz": 0.915, "highest_NQR_line_MHz": 0.246}, "O10": {"Vzz_1e21_V_per_m2": 1.91, "asymmetry": 0.99, "isotope": "17O", "quadrupole_coupling_size_MHz": 1.18, "highest_NQR_line_MHz": 0.313}, "O11": {"Vzz_1e21_V_per_m2": 1.23, "asymmetry": 0.49, "isotope": "17O", "quadrupole_coupling_size_MHz": 0.764, "highest_NQR_line_MHz": 0.219}, "O12": {"Vzz_1e21_V_per_m2": 1.57, "asymmetry": 0.83, "isotope": "17O", "quadrupole_coupling_size_MHz": 0.969, "highest_NQR_line_MHz": 0.264}}}, "ground_state": {"method": "r²SCAN", "program": "dft", "energy_above_hull_meV_per_atom": 22, "magnetic_order": "none"}, "notes_on_the_results": {"notes": ["Where the asymmetry is near 1, Vzz's sign and axis say little."]}, "run_times": {"this_property": ["r²SCAN single point with electric field gradients (40 atoms, 4×4×4 k-mesh): 27 s on 16 vCPUs (AMD EPYC)."]}}